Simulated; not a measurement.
{"formula": "Hf2Al", "space_group": "I4/mcm", "property": "electron–phonon coupling and superconductivity", "method": {"name": "Harmonic phonons and their coupling to the electrons by linear response in r²SCAN, without spin–orbit coupling, and then the isotropic Eliashberg equations, with an assumed μ* of 0.13, the conventional value (arXiv:cond-mat/9604124), which we take at the phonons' root mean square energy", "program": "dft", "known_error": "In our tests on 39 superconductors it gave 0.3 to 5.5 times the measured transition temperature, and typically 1.3 times, on 20 its λ was typically 1.5 times the value inferred from experiment, and a few metals that hardly superconduct, or don't, got transitions of up to 12 K."}, "notes": ["The mesh of phonons stands for a supercell 16 Å wide. The electrons' smearing of 0.4 eV, with which the phonons were calculated, can hide a weak charge-density wave. For the sums over the Fermi surface, the phonons and their coupling were interpolated onto a much denser mesh.", "Our own script gets the gap at 0 K, which is Δ and not 2Δ, from the isotropic transition by Mitrović's fit, the coherence length from that gap, and the penetration depth from λ and the plasma energy, as means over directions for a crystal without defects."], "values": {"electron_phonon_coupling_lambda": 0.55, "lambda_by_the_element_that_moves": {"Hf": 0.47, "Al": 0.07}, "three_lowest_branches_share_of_lambda_percent": 38, "most_strongly_coupled_share_of_the_zone_that_gives_half_of_lambda_percent": 42, "superconducting_temperature_K": 1.4, "superconducting_temperature_at_other_mu_star_K": {"0.10": 2.1, "0.16": 0.8}, "superconducting_temperature_anisotropic_K": 1.7, "superconducting_temperature_by_mcmillans_formula_K": 1.6, "superconducting_temperature_by_allen_and_dynes_formula_K": 1.6, "superconducting_gap_meV": 0.21, "gap_spread_percent": 56, "london_penetration_depth_nm": 66, "coherence_length_nm": 220, "sommerfeld_coefficient_with_phonon_enhancement_mJ_per_K2_per_mol_of_formula_units": 10, "states_of_both_spins_at_fermi_level_per_eV_per_atom": 0.92, "plasma_energy_eV": 3.7, "root_mean_square_fermi_speed_1e6_m_per_s": 0.34, "coupling_weighted_logarithmic_mean_phonon_energy_meV": 12, "coupling_weighted_root_mean_square_phonon_energy_meV": 17, "lambda_times_mean_square_phonon_energy_meV2": 160, "phonon_energy_below_which_half_of_lambda_lies_meV": 11, "highest_phonon_energy_meV": 52}, "structure": {"cell": {"a": 6.815, "c": 5.232}, "sites": [["Hf", "8h", 0.1513, 0.6513, 0], ["Al", "4a", 0, 0, 0.25]], "relaxed_in": "r²SCAN", "starting_structure": "a calculated one from the Materials Project"}, "ground_state": {"method": "r²SCAN", "program": "dft", "energy_above_hull_meV_per_atom": 37, "magnetic_order": "none"}, "notes_on_the_results": {"notes": ["The anisotropic transition temperature is from equations that let the gap vary over the Fermi surface, and follow the density of states away from the Fermi level. At a quarter of that temperature, the middle 90% of the states at the Fermi level have gaps of 0.17 to 0.31 meV, a spread of 56% of their mean.", "With an eighth of the points on the mesh for the Fermi surface, λ comes out within 1%, and the transition within 0.1 K. The full mesh's density of states is within 3% of the converged one. The phonons' own mesh wasn't refined. The phonons were calculated directly at none of the wavevectors that would double the primitive cell, so an instability there could be missed."]}, "run_times": {"this_property": ["r²SCAN single point, 2 runs (6 atoms): 5 s (96 k-points) and 10 s (720 k-points) on 4 vCPUs (AMD EPYC).", "r²SCAN relaxation (6 atoms, 7×7×7 k-mesh, 2 steps): 9 s on 4 vCPUs (AMD EPYC).", "r²SCAN DFPT electron–phonon coupling with its ground state, Boltzmann resistivity and Eliashberg equations (6 atoms, 6×6×6 k-mesh, 3×3×3 q-mesh, 16×16×16 fine k- and q-mesh): 5.7 min on 60 vCPUs (Intel Xeon).", "Together these used 5.7 vCPU-hours."]}}